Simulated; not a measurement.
{"formula": "Te", "space_group": "P3_121", "property": "relaxed structure and ground state", "method": {"name": "r²SCAN-L", "program": "VASP 6.6.1", "in_general": "The crystal is relaxed with density functional theory in VASP, a plane-wave PAW code, using r²SCAN-L, a meta-GGA functional that takes the density's Laplacian in place of the orbitals' kinetic energy, with spin. DFT starts from a learned potential's guess (PET-MAD or PET-OMat) where that lies near the starting structure, and from the starting structure too where the guess goes far. A few collinear magnetic orders are tried wherever a moment survives, and the relaxation keeps the starting symmetry unless such an order lowers it. All this is at 0 K, for perfectly ordered crystals, without zero-point energy, spin–orbit coupling, a Hubbard U or long-range dispersion forces. VASP gives the energies, forces and stresses, and our own optimiser moves the atoms and the cell, with the stress corrected for the finite cutoff. With moments it converges badly in VASP at these settings. In our tests on 16 small magnets a tenth of its runs failed, and only four crystals had a result after four or more hours on 16 CPUs. Four elements that it doesn't take here converged in it to energies that seem too low by over 0.1 eV per atom, and a compound could do the same.", "caveats": ["Spin–orbit coupling, which is left out, may narrow or close this gap. In our tests on 257 tellurides, pooled over methods from PBE and r²SCAN to hybrids and G₀W₀, it took 0.2 eV off the gap in the median, and up to 0.6."]}, "values": {"volume_Å3_per_atom": 36.88, "density_g_per_cm3": 5.75, "formation_energy_eV_per_atom": 0.0, "band_gap_eV": 0.56, "least_direct_gap_eV": 0.62, "magnetic_order": "none"}, "structure": {"cell": {"a": 4.657, "c": 5.89}, "sites": [["Te", "3a", 0.2516, 0, "1/3"]], "relaxed_in": "r²SCAN-L", "starting_structure": "a measured one from the Crystallography Open Database", "before_relaxation": {"space_group": "P3_121", "cell": {"a": 4.457, "c": 5.929}, "sites": [["Te", "3a", 0.2633, 0, "1/3"]]}}, "measured": ["Measured at an unlisted temperature: a = 4.457 Å and c = 5.929 Å (Cherin and Unger, Acta Crystallographica 23, 670, 1967; COD 2310839). The relaxed volume is 8.5% larger. In the measured cell, the relaxed fractional coordinates put every atom within 0.06 Å of its measured place."], "notes_on_the_results": {"notes": ["Relaxed Te: space group P3_121, 3 atoms in the primitive cell, 36.88 Å³ per atom, 5.75 g/cm³", "Neighbours: Te has 2 Te at 2.82 Å (103° apart).", "The strongest bonds, judged by their lengths, form chains, and the shortest contact between those is Te–Te at 3.65 Å.", "Formation energy: 0.000 eV per atom, from trigonal Te (space group P3_121).", "Magnetism: no moments survive from a start with parallel spins.", "Band gap (r²SCAN-L): 0.56 eV, indirect, from a point near k = (0.37, 0.25, 0.5) to H. At their nearest, the two edges' k-points lie 0.11 Å⁻¹ apart. The least direct gap is 0.62 eV, at H. Spin–orbit coupling, which is left out, may narrow or close this gap. In our tests on 257 tellurides, pooled over methods from PBE and r²SCAN to hybrids and G₀W₀, it took 0.2 eV off the gap in the median, and up to 0.6. Here k is in the reciprocal axes of the conventional cell."]}, "run_times": {"this_calculation": ["VASP, r²SCAN-L single point (3 atoms, 48 k-points, spin-polarised, light settings): 81 s on 4 vCPUs (AMD EPYC).", "The learned potential PET-OMat, finite-difference Hessian to precondition DFT's relaxation, 2 runs (3 atoms): 7 to 8 s each on 4 vCPUs (AMD EPYC).", "VASP, r²SCAN-L relaxation, 2 runs (3 atoms, 4 steps): 13 min (48 k-points) and 19 min (240 k-points) on 4 vCPUs (AMD EPYC).", "VASP, r²SCAN-L single point with band energies (3 atoms, 240 k-points, bands at 174 k-points): 4.1 min on 4 vCPUs (AMD EPYC).", "Together these used 2.5 vCPU-hours."]}}